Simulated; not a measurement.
{"formula": "SiC", "space_group": "F-43m", "property": "a dopant's or impurity's charge states, levels and formation energy", "of": {"defect": "W on C's site"}, "series": ["Guests on C's site in SiC (F-43m)", "W on C's site in different crystals"], "results": {"r²SCAN": {"method": {"name": "r²SCAN supercell at one k-point, searched from several starting structures in PBEsol, corrected for its size, and set against HSE06's band edges, with the energies of the states that are stable or nearly so from a larger supercell of 144 atoms", "program": "VASP 6.6.1 for the supercells and the alignment of the band edges, and our DFT code for the host's permittivities, gap in HSE06 and competing phases, with our own scripts for the search, the relaxations and the size correction", "known_error": "As it's run here, against 33 measured levels of 4d and 5d metals on a site (21 in Si or Ge), this method was 0.18 eV off on average, or 14% of the gap (35% at worst), and mostly too high, where guessing mid-gap is 26% off. Any that it didn't find in the gap (5) count as at its edge. That passed our mark. The tests of the method as it's run here weren't blind: the calculation, and our rules for which values count, were refined after results on those cases had been seen, though nothing was fitted to them. Formation energies were checked only for 8 interstitial 3d metals in Si, and were 0.43 eV (16%) from measured ones on average, and mostly too low.", "formation_energies": "They are VASP's, all lowered by 0.10 eV, which is our DFT code's difference from it on single points at a charge of +2, each with its own elements. That is because VASP's PAW files here are lighter."}, "values": {"host_band_gap_in_HSE06_eV": 2.23, "stable_charges": [4, 2, 1, 0], "further_charges_may_be_stable": true, "transition_levels": [{"charges": "+4/+2", "above_valence_band_eV": 0.02, "below_conduction_band_eV": 2.2}, {"charges": "+2/+1", "rests_on": "the carrier's orbital in the distorted cell without it, which avoids self-interaction", "above_valence_band_eV": 1.23, "below_conduction_band_eV": 1.0, "kind": "electron localised at the defect"}, {"charges": "+1/0", "above_valence_band_eV": null, "below_conduction_band_eV": null}], "formation_energy_with_fermi_level_at_valence_band_top_eV": {"+4": 5.76, "+3": 5.85, "+2": 5.81, "+1": 7.04, "0": null}, "formation_energy_with_fermi_level_in_mid_gap_eV": 8.03, "growth_for_these_energies": {"favours_the_defect": "most", "chemical_potentials_from_elements_at_0_K_eV": {"W": -0.15, "C": -0.2}, "in_equilibrium_with": ["solid WC from the Materials Project", "solid WSi₂ from the Materials Project"]}, "unpaired_electrons": {"+4": 0, "+2": 0, "+1": 1}, "capture_of_a_carrier": {"charge_before": 1, "captures": "hole", "zero_phonon_line_eV": 1.23, "relaxation_energy_eV": 0.34, "mean_phonon_energy_meV": 65, "huang_rhys_factor": 5.3, "classical_barrier_to_nonradiative_capture_eV": 0.58, "emission_peak_if_radiative_eV": 0.89, "emission_width_at_300_K_eV": 0.38}}, "bader_charges": {"method": "Bader's partition of r²SCAN's density in our DFT code, on VASP's structures and spins, in units of e. They are usually much smaller than formal charges.", "by_the_cell's_charge": {"+4": {"guest": 0.05, "atom_that_it_replaces": -2.89, "nearest_neighbours": [{"element": "Si", "count": 3, "mean_charge": 2.44, "in_the_perfect_crystal": 2.89}, {"element": "C", "count": 3, "mean_charge": -2.44, "in_the_perfect_crystal": -2.89}]}, "+2": {"guest": -0.57, "atom_that_it_replaces": -2.89, "nearest_neighbours": [{"element": "Si", "count": 4, "mean_charge": 2.46, "in_the_perfect_crystal": 2.89}, {"element": "C", "count": 3, "mean_charge": -2.75, "in_the_perfect_crystal": -2.89}]}}}, "second_code": {"method": "Our DFT code repeated the stable states in r²SCAN as single points on VASP's structures and spins, with its own PAW files and its own energies of the elements. It then searched each for a lower electronic state, with the spin free and the atoms held. The structures, the band edges, any change in a larger supercell and any hydrogen-like estimate are taken from the first calculation, so those aren't checked. For a localised carrier only the closed shell at its structure was repeated, since its energy is taken from that.", "levels_above_valence_band": {"(+4/+2)": {"VASP_eV": 0.02, "dft_eV": 0.06, "difference_as_percent_of_the_gap": 1.5}, "(+2/+1)": {"VASP_eV": 1.23, "dft_eV": 1.24, "difference_as_percent_of_the_gap": 0.4}}, "formation_energy_from_the_elements_in_mid_gap": {"VASP_eV": 8.18, "dft_eV": 8.08, "difference_as_percent": -1.2}, "search_by_charge": {"+4": "It found no state more than 0.05 eV lower.", "+2": "It found no state more than 0.05 eV lower."}}, "g0w0": {"method": "Our DFT code ran G₀W₀ from r²SCAN, without spin–orbit coupling, on the host's own cell, with a k-mesh of 6×6×6, and on the defect's closed shells, with the supercell's 72 sites and one k-point. A closed shell's quasiparticle gives the level with the atoms held, and our own code corrects that for the cell's size, taking its charge as a point. VASP's energy of the relaxation that follows is added where an electron leaves, and subtracted where one arrives. A level that takes several electrons at once is the mean of its steps. These levels weren't converged in the cell's size or checked against measurements, and a d or f level can depend strongly on the functional from which G₀W₀ starts.", "host's_gap_eV": 2.59, "levels": {"(+4/+2)": {"r²SCAN's_level_as_percent_of_HSE06's_gap": 1, "G₀W₀'s_level_above_its_valence_band_eV": -0.13, "as_percent_of_its_gap": -5, "steps": [{"from_charge": 4, "to_charge": 3, "G₀W₀'s_level_with_the_atoms_held_eV": 0.47, "r²SCAN's_relaxation_energy_eV": 0.58, "change_in_a_larger_supercell_eV": 0.05}, {"from_charge": 2, "to_charge": 3, "G₀W₀'s_level_with_the_atoms_held_eV": -0.54, "r²SCAN's_relaxation_energy_eV": 0.34, "change_in_a_larger_supercell_eV": -0.01}]}}}}, "HSE06": {"method": {"name": "HSE06 supercell at one k-point, with the atoms relaxed from where r²SCAN left them after a search in PBEsol, and corrected for its size, with r²SCAN's changes of energy in a larger supercell of 144 atoms", "program": "Our DFT code, after the semilocal runs in VASP 6.6.1, with our own scripts for the search, the relaxations and the size correction", "known_error": "As it's run here, against 33 measured levels of 4d and 5d metals on a site (21 in Si or Ge), this method was 0.12 eV off on average, or 10% of the gap (32% at worst), and mostly too high, where guessing mid-gap is 26% off. Any that it didn't find in the gap (6) count as at its edge. That passed our mark. The tests of the method as it's run here weren't blind: the calculation, and our rules for which values count, were refined after results on those cases had been seen, though nothing was fitted to them."}, "values": {"host_band_gap_eV": 2.23, "stable_charges": [2, 1, 0], "transition_levels": [{"charges": "+2/+1", "above_valence_band_eV": 1.35, "below_conduction_band_eV": 0.88}, {"charges": "+1/0", "above_valence_band_eV": 1.86, "below_conduction_band_eV": 0.36}], "capture_of_a_carrier": {"charge_before": 1, "captures": "hole", "zero_phonon_line_eV": 1.35, "relaxation_energy_eV": 0.36, "mean_phonon_energy_meV": 68, "huang_rhys_factor": 5.2, "classical_barrier_to_nonradiative_capture_eV": 0.69, "emission_peak_if_radiative_eV": 0.99, "emission_width_at_300_K_eV": 0.39}}}, "DD-RSH-CAM": {"method": {"name": "DD-RSH-CAM supercell at one k-point, with the atoms relaxed from where r²SCAN left them after a search in PBEsol, and corrected for its size, with r²SCAN's changes of energy in a larger supercell of 144 atoms", "program": "Our DFT code, after the semilocal runs in VASP 6.6.1, with our own scripts for the search, the relaxations and the size correction", "known_error": "As it's run here, against 31 measured levels of 4d and 5d metals on a site (21 in Si or Ge), this method was 0.17 eV off on average, or 13% of the gap (32% at worst), and mostly too high, where guessing mid-gap is 25% off. Any that it didn't find in the gap (6) count as at its edge. That passed our mark. It gave no value for 2 more. The tests of the method as it's run here weren't blind: the calculation, and our rules for which values count, were refined after results on those cases had been seen, though nothing was fitted to them."}, "values": {"host_band_gap_eV": 2.44, "stable_charges": [4, 2, 1, 0], "further_charges_may_be_stable": true, "transition_levels": [{"charges": "+4/+2", "above_valence_band_eV": 0.04, "below_conduction_band_eV": 2.4}, {"charges": "+2/+1", "above_valence_band_eV": 1.5, "below_conduction_band_eV": 0.95}, {"charges": "+1/0", "above_valence_band_eV": 2.0, "below_conduction_band_eV": 0.45}], "capture_of_a_carrier": {"charge_before": 1, "captures": "hole", "zero_phonon_line_eV": 1.5, "relaxation_energy_eV": 0.35, "mean_phonon_energy_meV": 67, "huang_rhys_factor": 5.2, "classical_barrier_to_nonradiative_capture_eV": 0.92, "emission_peak_if_radiative_eV": 1.14, "emission_width_at_300_K_eV": 0.39}}}}, "agreement": "The functionals r²SCAN, HSE06 and DD-RSH-CAM agree that this defect can turn positive (a donor level), but not on its charges: in r²SCAN and DD-RSH-CAM it is stable at a charge of +4, +2, +1 and 0; in HSE06 at +2, +1 and 0. A level counts here however deep it is, and needn't dope the crystal. Further charges may be stable in r²SCAN and DD-RSH-CAM. Of the levels that can be compared, (+2/+1) differs most: r²SCAN, HSE06 and DD-RSH-CAM put it 55%, 61% and 61% of the way up their gaps, and differ by 6% of the gap. Levels that aren't settled in r²SCAN are left out of this comparison, and may differ more. These results aren't independent: the hybrids start from r²SCAN's structures and spins, or from each other's, and try no other charge, and r²SCAN takes HSE06's band edges.", "formation_energy_from_the_elements_in_mid_gap": {"about": "The guest comes from its element at 0 K, and any atom that it replaces returns to its own, so no compound limits their chemical potentials. The Fermi level is in the middle of HSE06's gap, and each method has its own lowest charge there. The elements have r²SCAN's structures and magnetic orders in each method, but for weak moments and moves worth under 0.05 eV, and any change that r²SCAN found in a larger supercell is added in each. Unless it's noted otherwise, the r²SCAN and rev-vdW-DF2 values are VASP's, shifted by our DFT code's difference from it on single points in r²SCAN. The HSE06 value comes from the same code and supercells as its levels, with no dispersion forces. The rev-vdW-DF2 value comes from single points in VASP on r²SCAN's structures and spins, at each charge within 0.5 eV of the lowest in r²SCAN. HSE06's and rev-vdW-DF2's formation energies haven't been checked against measurements. HSE06's value rests on elemental W, and a hybrid is poorly suited to a metal with partly filled d bands.", "r²SCAN": {"program": "VASP, shifted towards our DFT code", "charge": 2, "energy_eV": 8.08}, "HSE06": {"program": "our DFT code", "charge": 2, "energy_eV": 8.14, "by_charge_with_fermi_level_at_valence_band_top_eV": {"+2": 5.91, "+1": 7.26, "0": 9.12}}, "rev-vdW-DF2": {"program": "VASP, shifted towards our DFT code", "charge": 2, "energy_eV": 7.9}, "agreement": {"on_the_sign": "they agree", "spread_eV": 0.24, "spread_as_percent_of_the_mean_size": 3}}, "explaining_quantities": {"about": "These are for the first supercell, and the charges that came out stable, except those whose energy is only an estimate. Each functional relaxes from the last one's structure, and stops once it's predicted to gain under 8 meV more (16 in r²SCAN, after its first step), so distances may be a few hundredths of an Å off its own minimum, or still the last one's. One k-point can split bonds that should be equal, by as much as 6% for a soft centre in a narrow gap, and so a splitting of that size doesn't show a real distortion. A guest's move off its site may be false too. Orbitals are Kohn–Sham ones at the supercell's one k-point, which misses the band edges, and count from that functional's own valence-band top with no correction for the cell's charge, so they aren't transition levels. The nearest atoms needn't all be bonded.", "host_band_edges_on_r²SCAN's_structure_with_the_mean_potentials_aligned": {"r²SCAN": {"valence_band_top_eV": 0.0, "conduction_band_bottom_eV": 1.72}, "HSE06": {"valence_band_top_eV": -0.49, "conduction_band_bottom_eV": 1.74}}, "host_static_permittivity_in_r²SCAN_principal_values": [9.9, 9.9, 9.9], "r²SCAN": {"moments_and_shares": "within VASP's atomic spheres", "nearest_atoms_of_the_replaced_atom_Å": {"Si": [1.89, 1.89, 1.89, 1.89]}, "by_charge": {"+4": {"nearest_atoms_Å": {"C": [2.07, 2.08, 2.08], "Si": [2.32, 2.32, 2.32]}, "guest_off_its_site_Å": 1.42, "largest_move_of_a_host_atom_Å": 0.37, "the_cell's_moment_μB": 0, "highest_filled_orbital": {"eV": -0.31, "percent_on_the_guest": 19}, "lowest_empty_orbital": {"eV": 1.19, "percent_on_the_guest": 59}}, "+2": {"nearest_atoms_Å": {"Si": [2.27, 2.27, 2.27, 2.67], "C": [2.37, 2.37, 2.37]}, "guest_off_its_site_Å": 0.92, "largest_move_of_a_host_atom_Å": 0.48, "the_cell's_moment_μB": 0, "highest_filled_orbital": {"eV": 0.04, "percent_on_the_guest": 42}, "lowest_empty_orbital": {"eV": 1.72, "percent_on_the_guest": 66}}, "+1": {"nearest_atoms_Å": {"Si": [2.24, 2.25, 2.25, 2.67, 2.79], "C": [2.31, 2.34, 2.37]}, "guest_off_its_site_Å": 1.0, "largest_move_of_a_host_atom_Å": 0.5, "percent_of_the_trapped_carrier_on_the_guest": 64}}}, "HSE06": {"moments_and_shares": "Hirshfeld's and Voronoi's, in our DFT code", "nearest_atoms_of_the_replaced_atom_Å": {"Si": [1.89, 1.89, 1.89, 1.89]}, "by_charge": {"+2": {"nearest_atoms_Å": {"Si": [2.27, 2.27, 2.27, 2.69], "C": [2.34, 2.34, 2.34]}, "guest_off_its_site_Å": 0.95, "largest_move_of_a_host_atom_Å": 0.47, "the_cell's_moment_μB": 0, "highest_filled_orbital": {"eV": 0.12, "percent_on_the_guest": 25}, "lowest_empty_orbital": {"eV": 2.33, "percent_on_the_guest": 33}}, "+1": {"nearest_atoms_Å": {"Si": [2.25, 2.25, 2.26, 2.67, 2.79], "C": [2.31, 2.33, 2.36]}, "guest_off_its_site_Å": 1.0, "largest_move_of_a_host_atom_Å": 0.49, "the_cell's_moment_μB": 1, "moment_on_the_guest_μB": 0.48, "highest_filled_orbital": {"eV": 1.3, "percent_on_the_guest": 37}, "lowest_empty_orbital": {"eV": 2.57, "percent_on_the_guest": 32}}, "0": {"nearest_atoms_Å": {"Si": [2.23, 2.24, 2.25, 2.67, 2.76, 2.77, 2.78], "C": [2.3, 2.31, 2.32]}, "guest_off_its_site_Å": 1.06, "largest_move_of_a_host_atom_Å": 0.42, "the_cell's_moment_μB": 2, "moment_on_the_guest_μB": 0.92, "highest_filled_orbital": {"eV": 1.59, "percent_on_the_guest": 37}, "lowest_empty_orbital": {"eV": 2.78, "percent_on_the_guest": 15}}}}, "DD-RSH-CAM": {"moments_and_shares": "Hirshfeld's and Voronoi's, in our DFT code", "nearest_atoms_of_the_replaced_atom_Å": {"Si": [1.89, 1.89, 1.89, 1.89]}, "by_charge": {"+4": {"nearest_atoms_Å": {"C": [2.06, 2.06, 2.06], "Si": [2.32, 2.32, 2.33]}, "guest_off_its_site_Å": 1.44, "largest_move_of_a_host_atom_Å": 0.37, "the_cell's_moment_μB": 0, "highest_filled_orbital": {"eV": -0.3, "percent_on_the_guest": 11}, "lowest_empty_orbital": {"eV": 2.09, "percent_on_the_guest": 28}}, "+2": {"nearest_atoms_Å": {"Si": [2.27, 2.27, 2.27, 2.7], "C": [2.34, 2.34, 2.34]}, "guest_off_its_site_Å": 0.95, "largest_move_of_a_host_atom_Å": 0.48, "the_cell's_moment_μB": 0, "highest_filled_orbital": {"eV": 0.1, "percent_on_the_guest": 24}, "lowest_empty_orbital": {"eV": 2.62, "percent_on_the_guest": 32}}, "+1": {"nearest_atoms_Å": {"Si": [2.25, 2.26, 2.26, 2.68, 2.79], "C": [2.31, 2.33, 2.36]}, "guest_off_its_site_Å": 1.0, "largest_move_of_a_host_atom_Å": 0.49, "the_cell's_moment_μB": 1, "moment_on_the_guest_μB": 0.48, "highest_filled_orbital": {"eV": 1.29, "percent_on_the_guest": 36}, "lowest_empty_orbital": {"eV": 2.84, "percent_on_the_guest": 31}}, "0": {"nearest_atoms_Å": {"Si": [2.23, 2.24, 2.25, 2.67, 2.76, 2.77, 2.78], "C": [2.3, 2.31, 2.32]}, "guest_off_its_site_Å": 1.06, "largest_move_of_a_host_atom_Å": 0.42, "the_cell's_moment_μB": 2, "moment_on_the_guest_μB": 0.93, "highest_filled_orbital": {"eV": 1.57, "percent_on_the_guest": 36}, "lowest_empty_orbital": {"eV": 3.04, "percent_on_the_guest": 14}}}}}, "structure": {"host": {"relaxed_in": "r²SCAN", "relaxed_by": "our DFT code", "cell": {"a": 4.357}, "sites": [["Si", "4a", 0, 0, 0], ["C", "4c", 0.25, 0.25, 0.25]], "starting_structure": "a measured one from the Crystallography Open Database"}, "defect_in_r²SCAN": {"supercell_vectors_Å": [[0.0, -4.357, 8.713], [8.713, 0.0, 4.357], [-4.357, 8.713, 0.0]], "the_16_nearest_atoms_from_the_guest_by_charge_Å": {"+4": [["C", -0.79, 1.37, 1.34], ["C", 1.36, -0.8, 1.35], ["C", 1.36, 1.35, -0.81], ["Si", 0.32, -2.27, 0.32], ["Si", -2.27, 0.32, 0.31], ["Si", 0.32, 0.31, -2.27], ["Si", 0.28, 0.29, 2.6], ["Si", 2.61, 0.28, 0.27], ["Si", 0.3, 2.61, 0.27], ["Si", -1.9, -1.9, -1.91], ["C", -0.85, -3.08, 1.42], ["C", 1.42, -3.08, -0.85], ["C", 1.42, -0.86, -3.08], ["C", -3.09, -0.85, 1.41], ["C", -3.08, 1.43, -0.85], ["C", -0.85, 1.41, -3.09]], "+2": [["Si", -2.01, 0.75, 0.73], ["Si", 0.74, -2.02, 0.75], ["Si", 0.74, 0.75, -2.02], ["C", 1.64, -0.52, 1.63], ["C", -0.52, 1.65, 1.62], ["C", 1.64, 1.63, -0.53], ["Si", -1.55, -1.53, -1.54], ["Si", 0.56, 0.57, 2.77], ["Si", 2.79, 0.55, 0.54], ["Si", 0.57, 2.79, 0.55], ["C", -0.57, -2.8, 1.73], ["C", 1.73, -2.8, -0.56], ["C", 1.74, -0.56, -2.8], ["C", -2.82, -0.55, 1.72], ["C", -0.56, 1.73, -2.81], ["C", -2.81, 1.74, -0.56]], "+1": [["Si", -2.03, -0.62, -0.73], ["Si", 0.77, -0.57, 2.03], ["Si", 0.7, 2.05, -0.63], ["C", -0.54, -1.57, -1.62], ["C", 1.66, -1.55, 0.57], ["C", 1.63, 0.61, -1.61], ["Si", -1.48, 1.6, 1.53], ["Si", 0.55, -2.69, -0.51], ["Si", 0.55, -0.47, -2.75], ["Si", 2.77, -0.45, -0.53], ["C", -2.78, -1.63, 0.6], ["C", -0.53, -1.61, 2.83], ["C", -2.84, 0.67, -1.72], ["C", -0.54, 2.9, -1.68], ["C", 1.77, 0.67, 2.88], ["C", 1.73, 2.92, 0.59]]}}}, "notes": {"on all the methods": ["Charges from +4 to −2 were calculated, in a supercell of 72 atoms whose images lie 9.7 Å apart. There, at one mean-value k-point, away from Γ, VASP relaxed 98 defect structures with PBEsol, and then, with r²SCAN, the best at each charge that the defect held. A relaxation stops, often at its first step in the second functional, once it is predicted to gain under 4 meV more in the first or 8 meV in the second (16 after its first step), and that gain is counted. One that runs out of steps may have up to 50 meV left. The size correction (after Kumagai and Oba) uses a static permittivity of 9.9. Of the structures in PBEsol, 60 began from random distortions, at charges of +4, +3, +2, +1 and 0. Where PBEsol left other forms near the best there, the lowest few were relaxed in r²SCAN too. Last, two in PBEsol began from the best structure of a nearby charge. That stage found no clearly lower state that is counted.", "Only the nearest neighbours are listed, so longer bonds may be left out.", "Every value leaves out spin–orbit coupling, which in r²SCAN hardly changes the host's gap. It is strong in the 5d shell of W, so any level or spin that involves that shell is less sure.", "The host was relaxed with its symmetry kept. On a coarser k-mesh that both codes took, VASP's gap with the supercell's PAW files differs from our DFT code's in HSE06 by +0.004 eV (+0.2%), and in DD-RSH-CAM by +0.025 eV (+1.0%).", "DD-RSH-CAM's share of exact exchange comes from the electronic permittivity in r²SCAN, and wasn't made self-consistent. Fitted to the screening in the random-phase approximation on r²SCAN's bands, its inverse range is 1.45 Å⁻¹.", "The search can still miss a lower structure. In 91 settled defects of a random sample, twelve further random starting structures at each charge that they held lowered the least energy at some Fermi level by over 0.1 eV in 11, in r²SCAN's first supercell. The median of those falls was 0.4 eV (17% of the gap), and the largest 1.9 eV. Counting unstable charges too, 27 of 424 states fell by over 0.1 eV. This record's values include no such further random structures.", "To scale any error here, 0.1 eV is 4.5% of this crystal's gap in HSE06. The tests and other runs of ours that the methods' notes cite mostly used earlier builds of the programs."], "on r²SCAN": ["Aligned by the mean electrostatic potential, HSE06's valence-band top lies 0.49 eV below r²SCAN's, and its conduction-band bottom 0.01 eV above r²SCAN's, whose gap is 1.72 eV with the supercell's settings. Unless it is said below, a deep level stays put while those edges move, so its depth changes by that edge's shift.", "With r²SCAN, VASP also relaxed the states that are stable or nearly so in a larger supercell, of 144 atoms whose images lie 12.7 Å apart, and corrected them likewise. That changed their energies by −0.02 eV at +4, +0.03 eV at +3, +0.01 eV at +2, +0.04 eV at +1, +0.08 eV at +1 with the electron trapped, +0.04 eV at +1 with the electron trapped in another way and +0.06 eV at 0. The results include those changes, while the structures and the relaxation that follows a capture are the first cell's. Any other charge takes the change of the nearest one that was repeated without a trapped carrier. Counting from the valence-band top, the first cell alone gave (+4/+2) at 0.00 eV; (+2/+1) at 1.17 eV; (+1/0) not settled.", "The level (+4/+2) takes more than one electron at once, but there the charge +3 lies 0.06 eV higher, so near that a negative U isn't shown. At the level (+2/+1) the electron is localised on a single W (one with 7 Si neighbours). Its energy is taken from the orbital that it fills, in the distorted cell with that orbital empty, since r²SCAN would spread it out, and moves with the conduction-band bottom from r²SCAN to HSE06. The level (+1/0) isn't given: a further electron may well be held like the one before it, but this method can't show how deeply. It isn't known whether the defect can turn negative.", "At a charge of +2, it has 4 Si at 2.27 to 2.67 Å and 3 C at 2.37 Å, where C had 4 Si at 1.89 Å, and lies 0.9 Å off the site. At a charge of +4, it has 3 C at 2.08 Å and 3 Si at 2.32 Å, where C had 4 Si at 1.89 Å (of which 1 Si is now 3.30 Å away), and lies 1.4 Å off the site. At a charge of +1 the defect has the localised electron. 64% of its orbital is on one W. The W's 7 bonds to Si, of 2.27 to 2.90 Å, change by between −0.42 and +1.40 Å. The W moves 1.58 Å relative to those neighbours. Another bond of 1.82 Å, between one C and one Si, lengthens by 0.16 Å.", "At a charge of +1 the defect can capture a hole from the valence-band top, which frees 1.23 eV. The atoms then move, by 1.5 amu^½ Å in mass-weighted distance, and give 0.34 eV to phonons, so the emission peaks at 0.89 eV. Of that relaxation, 0.12 eV is the correction for the cell's size, mostly for the ions' polarisation beyond it. The motion and its forces are only those within the cell. By the forces that set off that motion, the phonons' mean energy is 65 meV, and so the Huang–Rhys factor is 5.3. That makes the band 0.35 eV wide at half its height in the cold, and 0.38 eV at 300 K. The two states' parabolas cross 0.58 eV up, which is the classical barrier to capture without light. Any error in HSE06's gap passes into these energies. Stiff modes rule the phonons' mean energy, so the Huang–Rhys factor is a lower bound. This isn't the light of a transition within W's own d or f shells, which wasn't calculated. In our tests of an earlier version of this method in GaN, emission peaks were 0.15 to 0.9 eV too low, or 4 to 26% of its gap.", "Where W has a partly filled d or f shell, its levels are less sure, since r²SCAN misplaces such a shell. That near the valence-band top, and at so high a charge, (+4/+2) may not lie in the gap at all, given the error of the correction for the cell's size.", "These further numbers aren't settled. By r²SCAN's own states, at +4, +3, +2, +1, 0, −1 and −2, without the trapped one, (+1/0) lies 0.23 eV below the conduction-band bottom.", "These numbers aren't settled, and are only for information. With the Fermi level at the valence-band top, the formation energy came out at 9.22 eV or less at a charge of 0. A bound isn't a run's energy, but that of the next charge with a weakly bound carrier added.", "With the Fermi level at the valence-band top, the formation energy is 11.97 eV at a charge of −1 and 15.14 eV at −2. By these runs those charges are never stable, and in a larger cell the defect may not keep them.", "The size correction reaches 3.5 eV in the first supercell, so the energy at a charge of +4 and +3 is less sure. The level (+4/+2) lies inside r²SCAN's own valence band, and would leave the gap if it moved with that edge to HSE06's.", "The chemical potentials rest on energies at 0 K in r²SCAN, by our DFT code, of the elements, the host and any competing phases, each relaxed within its symmetry and searched for lower magnetic states in small cells. Those phases were picked from lists of known and predicted crystals by earlier calculations and learned potentials' estimates, so one may have been missed. Unmeasured cells that seem to be only the host with a little of the guest weren't counted.", "No charge more positive than +4 was calculated, though it may reach one, so a level may be missing, and the formation energy too high."], "on HSE06": ["Our DFT code then relaxed the perfect cell and nine of the defect's structures in HSE06, on the same lattice. The perfect cell's atoms hardly moved. The valence-band top is the perfect cell's highest level, moved by HSE06's step from its k-point to the true top, and the gap of 2.2 eV is HSE06's by our DFT code.", "At each structure's end our DFT code searched for a lower electronic state, with the net spin free. The atoms were held in that search, so it can miss a state that is lower only once they have moved. For the states that count it found none more than 0.03 eV lower.", "With r²SCAN, VASP also relaxed the states that are stable or nearly so in a larger supercell, of 144 atoms whose images lie 12.7 Å apart, and corrected them likewise. That changed their energies by −0.02 eV at +4, +0.03 eV at +3, +0.01 eV at +2, +0.08 eV at +1 and +0.06 eV at 0. HSE06 wasn't run in that cell, and its energies at those charges are given the same changes. Any other charge takes the change of the nearest one that was repeated without a trapped carrier. Where its own electron is spread and not trapped, that state takes the change of the one without it.", "As the Fermi level rises through the gap, the defect's charge goes from +2 to +1, then 0. (+2/+1) lies 1.35 eV above the valence-band top and 0.88 eV below the conduction-band bottom. (+1/0) lies 1.86 eV above the valence-band top and 0.36 eV below the conduction-band bottom. No negative state was found to be stable in the gap (though the crossing (0/−1) lies only 0.37 eV inside the conduction band).", "Counting from the valence-band top, the study from r²SCAN's energies, in the same gap, has (+4/+2) at 0.02 eV; (+2/+1) at 1.23 eV; (+1/0) not settled. That study's energy at a charge of +1 isn't plain r²SCAN's, whose self-interaction tends to spread a carrier. The trapped electron's energy is taken from its orbital, as calculated in the same structure without that carrier.", "At a charge of +2, it has 4 Si at 2.27 to 2.69 Å and 3 C at 2.34 Å, where C had 4 Si at 1.89 Å, and lies 0.9 Å off the site. At a charge of +1, with one unpaired electron and 47% of the atoms' spin on one W, it has 4 Si at 2.25 to 2.67 Å and 3 C at 2.31 to 2.36 Å, where C had 4 Si at 1.89 Å, and lies 1.0 Å off the site. At a charge of 0, with two unpaired electrons and 46% of the atoms' spin on one W, it has 4 Si at 2.23 to 2.67 Å and 3 C at 2.31 Å, where C had 4 Si at 1.89 Å, and lies 1.1 Å off the site.", "The defect's own relaxation in HSE06 gained 0.03 eV at +4, 0.01 eV at +3, 0.01 eV at +2, 0.01 eV at +1, 0.01 eV at 0, 0.01 eV at −1 and 0.01 eV at −2. With self-interaction taken out, the study in r²SCAN traps an electron 1.00 eV from the conduction-band bottom, at a charge of +1. Methods can differ by half an eV or more on such a carrier, even on one structure.", "At a charge of +1 the defect can capture a hole from the valence-band top, which frees 1.35 eV. The atoms then move, by 1.6 amu^½ Å in mass-weighted distance, and give 0.36 eV to phonons, so the emission peaks at 0.99 eV. Of that relaxation, 0.12 eV is the correction for the cell's size, mostly for the ions' polarisation beyond it. The motion and its forces are only those within the cell. By the forces that set off that motion, the phonons' mean energy is 68 meV, and so the Huang–Rhys factor is 5.2. That makes the band 0.37 eV wide at half its height in the cold, and 0.39 eV at 300 K. The two states' parabolas cross 0.69 eV up, which is the classical barrier to capture without light. Any error in HSE06's gap passes into these energies. Stiff modes rule the phonons' mean energy, so the Huang–Rhys factor is a lower bound. This isn't the light of a transition within W's own d or f shells, which wasn't calculated. This hybrid's light, as it's calculated here, wasn't checked against measurement.", "Where W has a partly filled d or f shell, its levels are less sure, since its starting structures and spins come from semilocal functionals, and a hybrid too can misplace such a shell."], "on DD-RSH-CAM": ["Our DFT code then relaxed the perfect cell and nine of the defect's structures in DD-RSH-CAM, on the same lattice. The perfect cell's atoms hardly moved. The valence-band top is the perfect cell's highest level, moved by DD-RSH-CAM's step from its k-point to the true top, and the gap of 2.4 eV is DD-RSH-CAM's by our DFT code. DD-RSH-CAM's share of exact exchange falls from 100% at short range to 15% at long range, which is the inverse of the crystal's electronic permittivity, and is half way between at 0.3 Å.", "At each structure's end our DFT code searched for a lower electronic state, with the net spin free. The atoms were held in that search, so it can miss a state that is lower only once they have moved. For the states that count it found none more than 0.03 eV lower.", "With r²SCAN, VASP also relaxed the states that are stable or nearly so in a larger supercell, of 144 atoms whose images lie 12.7 Å apart, and corrected them likewise. That changed their energies by −0.02 eV at +4, +0.03 eV at +3, +0.01 eV at +2, +0.08 eV at +1 and +0.06 eV at 0. DD-RSH-CAM wasn't run in that cell, and its energies at those charges are given the same changes. Any other charge takes the change of the nearest one that was repeated without a trapped carrier. Where its own electron is spread and not trapped, that state takes the change of the one without it.", "As the Fermi level rises through the gap, the defect's charge goes from +4 to +2, then +1, then 0. (+4/+2) lies 0.04 eV above the valence-band top and 2.40 eV below the conduction-band bottom. It takes more than one electron at once, but there the charge +3 lies 0.09 eV higher, so near that a negative U isn't shown. (+2/+1) lies 1.50 eV above the valence-band top and 0.95 eV below the conduction-band bottom. (+1/0) lies 2.00 eV above the valence-band top and 0.45 eV below the conduction-band bottom. No negative state was found to be stable in the gap (though the crossing (0/−1) lies only 0.27 eV inside the conduction band).", "Counting from the valence-band top, the study from r²SCAN's energies, in HSE06's gap of 2.2 eV, has (+4/+2) at 0.02 eV; (+2/+1) at 1.23 eV; (+1/0) not settled. That puts (+4/+2) 2.20 eV and (+2/+1) 1.00 eV below HSE06's conduction-band bottom. That study's energy at a charge of +1 isn't plain r²SCAN's, whose self-interaction tends to spread a carrier. The trapped electron's energy is taken from its orbital, as calculated in the same structure without that carrier.", "At a charge of +2, it has 4 Si at 2.27 to 2.70 Å and 3 C at 2.34 Å, where C had 4 Si at 1.89 Å, and lies 0.9 Å off the site. At a charge of +1, with one unpaired electron and 48% of the atoms' spin on one W, it has 4 Si at 2.25 to 2.68 Å and 3 C at 2.31 to 2.36 Å, where C had 4 Si at 1.89 Å, and lies 1.0 Å off the site. At a charge of +4, it has 3 C at 2.06 Å and 3 Si at 2.32 Å, where C had 4 Si at 1.89 Å (of which 1 Si is now 3.33 Å away), and lies 1.4 Å off the site. At a charge of 0, with two unpaired electrons and 46% of the atoms' spin on one W, it has 4 Si at 2.23 to 2.67 Å and 3 C at 2.31 Å, where C had 4 Si at 1.89 Å, and lies 1.1 Å off the site.", "The defect's own relaxation in DD-RSH-CAM gained 0.03 eV at +4, 0.01 eV at +3, 0.01 eV at +2, 0.01 eV at +1, 0.01 eV at 0, 0.01 eV at −1 and 0.01 eV at −2. With self-interaction taken out, the study in r²SCAN traps an electron 1.00 eV from the conduction-band bottom, at a charge of +1. Methods can differ by half an eV or more on such a carrier, even on one structure.", "At a charge of +1 the defect can capture a hole from the valence-band top, which frees 1.50 eV. The atoms then move, by 1.6 amu^½ Å in mass-weighted distance, and give 0.35 eV to phonons, so the emission peaks at 1.14 eV. Of that relaxation, 0.12 eV is the correction for the cell's size, mostly for the ions' polarisation beyond it. The motion and its forces are only those within the cell. By the forces that set off that motion, the phonons' mean energy is 67 meV, and so the Huang–Rhys factor is 5.2. That makes the band 0.36 eV wide at half its height in the cold, and 0.39 eV at 300 K. The two states' parabolas cross 0.92 eV up, which is the classical barrier to capture without light. Any error in DD-RSH-CAM's gap passes into these energies. Stiff modes rule the phonons' mean energy, so the Huang–Rhys factor is a lower bound. This isn't the light of a transition within W's own d or f shells, which wasn't calculated. This hybrid's light, as it's calculated here, wasn't checked against measurement.", "Where W has a partly filled d or f shell, its levels are less sure, since its starting structures and spins come from semilocal functionals, and a hybrid too can misplace such a shell. That near the valence-band top, and at so high a charge, (+4/+2) may not lie in the gap at all, given the error of the correction for the cell's size.", "No charge more positive than +4 was calculated, though it may reach one, so a level may be missing, and the formation energy too high."]}, "run_times": ["HSE06 single point, with a search for lower states, in our DFT code (72 atoms): 85 s on 8 vCPUs (AMD EPYC).", "HSE06 relaxation, with a search for lower states, in our DFT code, 2 runs (72 atoms): 34 to 193 s each on 8 vCPUs (AMD EPYC, Intel Xeon).", "HSE06 band edges of the host in our DFT code (2 atoms): 5 s on 16 vCPUs (AMD EPYC).", "HSE06 relaxation, with a search for lower states, in our DFT code, 9 runs (72 atoms): 12 to 23 s each on one H200.", "DD-RSH-CAM single point, with a search for lower states, in our DFT code (72 atoms): 107 s on 8 vCPUs (AMD EPYC).", "DD-RSH-CAM relaxation, with a search for lower states, in our DFT code, 2 runs (72 atoms): 48 to 353 s each on 8 vCPUs (AMD EPYC, Intel Xeon).", "DD-RSH-CAM band edges of the host in our DFT code (2 atoms): 7 s on 16 vCPUs (AMD EPYC).", "DD-RSH-CAM relaxation, with a search for lower states, in our DFT code, 9 runs (72 atoms): 18 to 32 s each on one H200.", "HSE06 single point, with a search for lower states, in our DFT code (72 atoms): 16 s on one H200.", "DD-RSH-CAM single point, with a search for lower states, in our DFT code (72 atoms): 15 s on one H200.", "HSE06 single point of a reference in our DFT code, 2 runs (1 to 4 atoms): 16 s each on 8 vCPUs (AMD EPYC).", "r²SCAN single point, with a search for lower states, in our DFT code, 4 runs (72 atoms): 23 to 36 s each on 8 vCPUs (AMD EPYC).", "r²SCAN single point of a reference in our DFT code, 2 runs (1 to 4 atoms): 4 s each on 8 vCPUs (AMD EPYC).", "G₀W₀ of the host in our DFT code (2 atoms): 5 s on 16 vCPUs (AMD EPYC).", "G₀W₀ of a doped supercell in our DFT code, 2 runs (72 atoms): 33 to 34 s each on 16 vCPUs (AMD EPYC)."]}